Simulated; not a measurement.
{"formula": "SrZrF6", "space_group": "Cmme", "property": "electronic permittivity and Born charges", "method": {"name": "HSE06 perturbation theory, with the ions held, on the structure from r²SCAN", "program": "dft", "known_error": "In our tests of HSE06 on 19 crystals without moments, the electronic permittivity was typically 2% from the measured one, and at worst 35% too low."}, "notes": ["The indices and the reflectance, at normal incidence, hold well below the gap and above the vibrations, and the polarisability is by Clausius and Mossotti's relation. A single permittivity is a mean over directions, and the single index and the reflectance follow from the mean electronic permittivity. The principal indices are listed lowest first, and the birefringence is their spread.", "Tensors have x along a and y in the plane of a and b, and a Born tensor is that of the atom at its site's listed position, with a row for each direction of the field. An element's sites are numbered in the structure's order.", "The structure's stability wasn't tested in HSE06.", "The remaining notes are on the crystal's structure and ground state.", "The gap of a halide in r²SCAN is typically 25 to 35% too narrow, by our tests."], "values": {"electronic_permittivity": 2.31, "refractive_index": 1.52, "principal_refractive_indices": [1.515, 1.519, 1.524], "birefringence": 0.01, "reflectance_below_the_gap": 0.042, "electronic_polarisability_Å3_per_formula_unit": 7.99, "electronic_permittivity_tensor": [[2.32, 0, 0], [0, 2.31, 0], [0, 0, 2.29]], "born_charges_e": [{"site": "Sr", "mean": 2.65, "tensor": [[2.41, 0, 0], [0, 2.82, 0], [0, 0, 2.74]]}, {"site": "Zr", "mean": 4.62, "tensor": [[4.88, 0, 0], [0, 4.49, 0], [0, 0, 4.49]]}, {"site": "F1", "mean": -1.2, "tensor": [[-1.74, 0, 0], [0, -0.96, -0.32], [0, -0.35, -0.91]]}, {"site": "F2", "mean": -1.22, "tensor": [[-0.95, 0.18, -0.22], [0.23, -1.35, 0.67], [-0.22, 0.66, -1.35]]}]}, "structure": {"cell": {"a": 7.55, "b": 10.946, "c": 5.332}, "sites": [["Sr", "4g", 0, 0.25, 0.4531], ["Zr", "4a", 0.25, 0, 0], ["F", "8m", 0, 0.0764, 0.1543], ["F", "16o", 0.1888, 0.1281, 0.7385]], "relaxed_in": "r²SCAN", "starting_structure": "a calculated one from the Materials Project"}, "ground_state": {"method": "r²SCAN", "program": "dft", "energy_above_hull_meV_per_atom": 0, "magnetic_order": "none"}, "run_times": {"this_property": ["HSE06 single point (16 atoms, 16 k-points): 9 s on 16 vCPUs (AMD EPYC).", "HSE06 DFPT permittivity and Born charges with their ground state (16 atoms, 16 k-points, further k-points of its own for the field's response): 32 s on 16 vCPUs (AMD EPYC).", "Together these used 11 vCPU-minutes."]}}